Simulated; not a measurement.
{"formula": "K2Si2O5", "space_group": "Cc", "property": "Bader charges", "method": {"name": "r²SCAN, with Bader's analysis of the density", "program": "our DFT code", "known_error": "In our tests on over 100 crystals, our DFT code's and VASP's mean charges of an element differed by 0.01 e in the median, and by about 0.3 e at most, in perchlorates, where our DFT code's match a calculation with all the electrons."}, "notes": ["Sites are numbered by element in the order of the structure's list, and are given only where an element's atoms differ by 0.05 e or more.", "A Bader charge is not an oxidation state: in a salt it's usually smaller, and in an alloy it also counts how the atoms share the space.", "Our own script averages the atoms' charges, and gives any maximum of the density on a bond between two like atoms of a non-metal or metalloid to those atoms.", "The remaining notes are on the crystal's structure and ground state.", "The gap in r²SCAN is typically 20 to 30% too narrow, by our tests."], "structure": {"cell": {"a": 16.445, "b": 11.258, "c": 9.958, "beta": 116.19}, "sites": [["K", "4a", 0, 0.015, 0], ["K", "4a", 0.0221, 0.2366, 0.7626], ["K", "4a", 0.0611, 0.4768, 0.9441], ["K", "4a", 0.1587, 0.2236, 0.6012], ["K", "4a", 0.3106, 0.2318, -0.0035], ["K", "4a", 0.363, 0.2413, 0.4082], ["Si", "4a", 0.1046, 0.2713, 0.2158], ["Si", "4a", 0.2007, 0.0269, 0.3541], ["Si", "4a", 0.2205, 0.4839, 0.8026], ["Si", "4a", 0.3284, 0.0175, 0.7001], ["Si", "4a", 0.3416, 0.4823, 0.6433], ["Si", "4a", 0.446, 0.2525, 0.8028], ["O", "4a", 0.0404, 0.298, 0.3023], ["O", "4a", 0.047, 0.2432, 0.0455], ["O", "4a", 0.1199, 0.058, 0.7625], ["O", "4a", 0.1614, 0.3804, 0.8191], ["O", "4a", 0.1658, 0.3915, 0.2402], ["O", "4a", 0.1791, 0.1705, 0.3202], ["O", "4a", 0.2374, 0.015, 0.5372], ["O", "4a", 0.2557, 0.4411, 0.677], ["O", "4a", 0.2907, 0.0039, 0.828], ["O", "4a", 0.3086, 0.4815, 0.4605], ["O", "4a", 0.3647, 0.1558, 0.7126], ["O", "4a", 0.3818, 0.3959, 0.22], ["O", "4a", 0.4004, 0.0818, 0.2235], ["O", "4a", 0.4155, 0.3716, 0.6954], ["O", "4a", 0.4641, 0.2762, 0.9689]], "relaxed_in": "r²SCAN", "starting_structure": "a measured one from the Crystallography Open Database"}, "values": {"mean_charges_e": {"K": 0.87, "Si": 3.32, "O": -1.68}, "charges_of_unlike_sites_e": {"O1": -1.7, "O2": -1.63, "O3": -1.63, "O4": -1.63, "O5": -1.71, "O6": -1.7, "O7": -1.7, "O8": -1.7, "O9": -1.7, "O10": -1.7, "O11": -1.71, "O12": -1.63, "O13": -1.63, "O14": -1.7, "O15": -1.63}, "mean_basin_volumes_Å3": {"K": 19.4, "Si": 2.8, "O": 18.2}}, "ground_state": {"method": "r²SCAN", "program": "our DFT code", "energy_above_hull_meV_per_atom": 0, "magnetic_order": "none"}, "run_times": {"this_property": ["Our DFT code, r²SCAN single point with Bader charges (54 atoms, 48 k-points): 58 s on 16 vCPUs (AMD EPYC)."]}}